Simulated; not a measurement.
{"formula": "LaAuGa2Al", "space_group": "Imm2", "property": "Mössbauer parameters", "of": {"nucleus": "197Au"}, "method": {"name": "r²SCAN", "program": "dft", "known_error": "Those of linear gold(I) were 11 to 38% too small, and those of square-planar gold(III) up to 1.9 mm/s off, most of all where the measured one is near zero."}, "notes": ["Spin–orbit coupling is left out, which can move the gradients at and beside Au. In our tests it moved some heavy elements' by next to nothing, and Bi's in Bi₂Se₃ by over half.", "The line was fitted to shifts from −1.47 to +2.45 mm/s, so one outside that range may be further off."], "structure": {"cell": {"a": 4.324, "b": 4.365, "c": 10.877}, "sites": [["La", "2a", 0, 0, 0], ["Au", "2a", 0, 0, 0.36], ["Ga", "2a", 0, 0, 0.5932], ["Ga", "2b", 0, 0.5, 0.2345], ["Al", "2b", 0, 0.5, 0.7382]], "relaxed_in": "r²SCAN", "starting_structure": "a calculated one from the Alexandria database"}, "values": {"sites": {"Au": {"isomer_shift_mm_per_s": null, "quadrupole_splitting_mm_per_s": -0.3, "Vzz_1e21_V_per_m2": -2.84, "asymmetry": 0.05, "Vzz_axis": "along c (towards a neighbouring Ga)"}}}, "ground_state": {"method": "r²SCAN", "program": "dft", "energy_above_hull_meV_per_atom": 0, "magnetic_order": "none"}, "notes_on_the_results": {"notes": ["The parameters are for atoms at rest. Velocities are for the γ ray of 77.3 keV. The splitting has the sign of eQVzz, for the ground level's tabulated quadrupole moment Q of +547 mb (Stone, IAEA, INDC(NDS)-0833, 2021).", "At Au the isomer shift comes out as +4.39 mm/s.", "At Au, a coarser mesh of k-points changes the quadrupole splitting by 0.04 mm/s.", "By Löwdin's projections in the DFT code, Au's d orbitals hold 9.51 electrons, and dxy + dx²−y² − (dxz + dyz)/2 − dz² is 0.00, with z along the axis of Vzz. These counts move charge from anions to cations, so they compare only between sites with like neighbours, and to about 0.03 electron. A positive imbalance makes Vzz more positive, but uneven p orbitals, which aren't counted, often outweigh it.", "The isomer shift is against a source in Pt, from the density at the nucleus by a straight line that is fitted to the measured shifts of 12 sites. It misses those by nearly a fifth of their range, so the shift isn't given as a value."]}, "run_times": {"this_property": ["r²SCAN single point with electric field gradients (5 atoms, 3,840 k-points): 1.8 min on 4 vCPUs (Intel Xeon).", "r²SCAN single point with electric field gradients on a coarser k-mesh as a check (5 atoms, 1,944 k-points): 68 s on 4 vCPUs (Intel Xeon).", "r²SCAN single point (5 atoms, 864 k-points): 24 s on 4 vCPUs (AMD EPYC).", "Together these used 13 vCPU-minutes."]}}